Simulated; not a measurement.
{"fragment": "H", "formula": "H", "covered_by": "O*, 10 in the cell, or 9.9 a nm²", "face": "Rh(111)", "about": "Part of a network of reactions for the thermal atomic layer deposition of Rh on itself. The slab was cut from the crystal at rev-vdW-DF2's lattice (a = 3.811 Å), and is 6.6 Å thick, with its lowest 50% of atoms held. In rev-vdW-DF2's tests of this slab with Cl, CO and an adatom, a finer k-mesh than the energies' moved an energy of adsorption by up to 0.01 eV (0.6%), a wider cell (where the site was the same) by 0.04 eV (2.1%), and more held layers by 0.06 eV (3.0%), where the percentages are of those energies' mean size. The clean slab has no moment in rev-vdW-DF2, but r²SCAN+rVV10 has a magnetic state that is 3 meV an atom lower, which isn't used.", "method": "Plane-wave PAW DFT in our DFT code. rev-vdW-DF2 made the structures and vibrations, from starts that learned potentials proposed, and r²SCAN+rVV10, optB88-vdW and RPBE are single points on those structures. optB88-vdW is close kin to rev-vdW-DF2, so their agreement shows little. RPBE has no dispersion, so it binds large fragments too weakly, to the slab and to each other. A star marks what is adsorbed. Energies are electronic, with no zero-point energy unless they say so. PET-MAD ran with D3 dispersion. The slab is Rh64, with its lowest 32 atoms held, in a cell of 1.01 nm² by 20 Å, with a dipole correction. Its k-mesh is 2×2 shifted for structures and 3×3 shifted for energies, which are extrapolated from a Gaussian smearing of 0.2 eV. Each energy had a search for lower electronic states. rev-vdW-DF2's also tested for a magnet, and the other methods have spin only where it found one. In a bond or a structure the slab's atoms are marked (s) and the layer's (l), and z is from the slab's highest atom under the layer alone. Atoms count as bonded within 1.22 times the sum of their covalent radii plus 0.1 Å, and hollows of different stacking aren't told apart. Wavenumbers are with the slab held still, so by the reduced mass the stretch of a bond to one of its atoms is too low, by up to about half where that atom is much the lighter. The layer is held still too, so the stretch of a heavy atom's bond to one of its light atoms can be several times too low. The layer's copies are spectators, and whatever the equation names is added to them. Every structure has that same count, which stay whole on the slab but are arranged anew, and its energy is taken against the layer alone, as its own search arranged it, which needn't be the lowest way. What is added can squeeze the spectators into the rest of a small cell, which can cost more than on a wide face at this coverage. Only a metal atom that is added, bare or in a complex, may bond to spectators, and not if one of its ligands is their like. Any other bond to one counts as another species, and so as another step. Whether such a layer would form, or last at a process's temperature, isn't tested here.", "the_layer_alone_in_rev-vdW-DF2": {"copies_by_their_bonds": {"O to 3 Rh": 10}}, "known_errors": ["Against 9 binding energies of H, O and small molecules on Ru, Rh and Ir, derived from measurements, the mean absolute error was 0.33 eV (29% of the mean size) in rev-vdW-DF2, 0.49 (43%) in r²SCAN+rVV10, 0.33 (29%) in optB88-vdW and 0.29 (25%) in RPBE. In rev-vdW-DF2, all of them were too strong. RPBE's error is mostly that of NH₃ and two alkanes, which it binds too weakly or not at all. In rev-vdW-DF2, 7 differences between them of over 0.2 eV (0.61 on average) were 25% off, and 100% had the right sign. So rev-vdW-DF2 missed our pass mark (0.2 eV and 25%, with differences under 50% off and 85% right in sign). Trends between faces are barely tested. No measured case had a halogen, a precursor or a large ligand, or was on Mo or a compound.", "That check is of clean faces. Among spectators only two values were checked, water's binding among O on Ru and CO's barrier to burning among O on Rh (with 0.44 of a layer, against the measured 0.5), and the mean absolute error was 0.18 eV (20% of the mean size) in rev-vdW-DF2, 0.33 (37%) in r²SCAN+rVV10, 0.18 (21%) in optB88-vdW and 0.27 (30%) in RPBE. These are too few for a pass.", "A lower arrangement may exist. A fragment that is no step's reactant has seldom had such a start.", "Of 161 random states and tops on covered faces, a search twice as long from another seed found one lower by over 0.1 eV for 29 (18%), by 1.12 eV at most, and only a higher one for 25. It found one for 1 of the 2 that had none.", "In 14 random cases with no spin in the narrower cells, VASP's r²SCAN+rVV10 gave the saddles' heights over their two ends within 0.008 eV of this program's on average (1.0% of their mean size), and 0.04 eV at worst."], "search": "The learned potential PET-MAD relaxed 56 starts, and then 32 changes to the lowest. Another learned potential relaxed the lowest again. DFT relaxed 6 of the proposed structures.", "reaction": "0.5 H2(g) → H*", "its_energy_eV": {"covered": {"rev-vdW-DF2": -0.05, "r²SCAN+rVV10": -0.16, "optB88-vdW": 0.02, "RPBE": 0.14, "range": "0.30 eV, of values near zero (0.18 eV without RPBE)", "signs": "differ, but only by RPBE's"}, "clean": {"rev-vdW-DF2": -0.52, "r²SCAN+rVV10": -0.64, "optB88-vdW": -0.46, "RPBE": -0.37}}, "rise_from_the_clean_face_eV": {"rev-vdW-DF2": 0.47, "r²SCAN+rVV10": 0.47, "optB88-vdW": 0.48, "RPBE": 0.51, "range": "0.04 eV, 8% of their mean size (0.01 eV without RPBE)", "signs": "agree"}, "in_rev-vdW-DF2": {"bonded": "H to 3 Rh", "bonded_on_the_clean_face": "H to 3 Rh", "bonds_to_the_slab_Å": {"H1–Rh(s)": [1.81, 1.83, 1.84]}, "bader_charge_e": -0.09, "work_function_eV": {"the_layer_alone": 6.59, "with_it": 6.56}, "wavenumbers_cm-1": "740 869 1186", "to_the_nearest_spectators_Å": ["H1–O(l) 2.63", "H1–O(l) 2.63", "H1–O(l) 2.73"], "structure_Å": "H1 0.00 0.00 0.81; Rh(s) 0.05 -1.55 -0.17; Rh(s) -1.32 0.83 -0.17; Rh(s) 1.36 0.79 -0.09; O(l) -2.61 0.11 1.13; O(l) -1.22 -2.31 1.13; O(l) 2.71 -0.04 1.11"}, "run_times": ["a search for a fragment's layers with the learned potential PET-MAD (84 atoms): 712 s on 16 vCPUs (AMD EPYC).", "anneals by molecular dynamics, and relaxations with a learned potential, and not DFT (74 atoms): 93 s on one shared H100.", "relaxations with a learned potential, and not DFT, 2 runs (74 to 75 atoms): 1 to 2 s each on one shared H100.", "rev-vdW-DF2 relaxation of a slab in our DFT code, 11 runs (74 to 75 atoms): 32 to 136 s each on 16 vCPUs (AMD EPYC, Intel Xeon).", "rev-vdW-DF2 single point on a slab in our DFT code, with a search for lower electronic states, 4 runs (74 to 75 atoms): 18 to 2,517 s each on 16 vCPUs (AMD EPYC, Intel Xeon).", "a search for a fragment's poses with the learned potential PET-MAD (65 atoms): 43 s on 16 vCPUs (AMD EPYC).", "a search for a fragment's poses among spectators with the learned potential PET-MAD (75 atoms): 92 s on 16 vCPUs (AMD EPYC).", "r²SCAN+rVV10 single point on a slab in our DFT code, with a search for lower electronic states, 2 runs (74 to 75 atoms): 101 to 146 s each on 16 vCPUs (AMD EPYC).", "optB88-vdW single point on a slab in our DFT code, with a search for lower electronic states, 2 runs (74 to 75 atoms): 33 to 99 s each on 16 vCPUs (AMD EPYC, Intel Xeon).", "RPBE single point on a slab in our DFT code, with a search for lower electronic states, 2 runs (74 to 75 atoms): 32 to 48 s each on 16 vCPUs (AMD EPYC, Intel Xeon).", "rev-vdW-DF2 force constants of an adsorbate by finite differences in our DFT code (75 atoms): 109 s on 16 vCPUs (Intel Xeon)."]}